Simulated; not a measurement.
{"formula": "Lu6WO12", "space_group": "R-3", "property": "point defect", "of": {"defect": "C on O's site", "site": ["O", "18f", 0.0338, 0.1836, 0.8852]}, "method": {"name": "r²SCAN supercell at one k-point, searched from several starting structures in PBEsol, corrected for its size, and set against HSE06's band edges", "program": "VASP 6.6.1, with our DFT code for the band edges and the permittivity, and pydefect 0.10.1 for the correction", "known_error": "Twenty-four acceptors' levels were 0.26 eV from measured ones on average, and mostly too deep; formation energies were 0.5 eV off for Schottky and Frenkel pairs, nearly all in halides, and a like calculation of neutral oxygen vacancies was 0.8 eV off."}, "notes": ["The band edges are HSE06's, by our DFT code, 4.3 eV apart. Aligned by the mean electrostatic potential, HSE06's valence-band top lies 0.96 eV below r²SCAN's, and its conduction-band bottom 0.40 eV above r²SCAN's, whose gap is 2.96 eV with the supercell's settings. These values leave out spin–orbit coupling, which narrows the ground state's gap by 0.24 eV. Unless it is said below, a deep level stays put while those edges move, so its depth changes by that edge's shift.", "The remaining notes are on the crystal's structure and ground state.", "In a wide-gap oxide of Ti, V, Nb, Ta, Mo or W, the gap in r²SCAN is typically 0 to 15% below the measured edge of absorption, by our tests.", "With spin–orbit coupling a gap in r²SCAN is usually too narrow, so it needn't be nearer the real one than the gap without."], "caution": "Some of these results are doubtful; see the notes after them.", "values": {"stable_charges": null, "transition_levels": null, "formation_energy_with_fermi_level_at_valence_band_top_eV": null, "formation_energy_with_fermi_level_in_mid_gap_eV": null}, "structure": {"cell": {"a": 9.601, "c": 9.118}, "sites": [["Lu", "18f", 0.0395, 0.2535, 0.6422], ["W", "3a", 0, 0, 0], ["O", "18f", 0.0301, 0.2209, 0.3981], ["O", "18f", 0.0338, 0.1836, 0.8852]], "relaxed_in": "r²SCAN", "starting_structure": "a calculated one from the Alexandria database"}, "ground_state": {"method": "r²SCAN", "program": "our DFT code", "energy_above_hull_meV_per_atom": 0, "magnetic_order": "none"}, "notes_on_the_results": {"notes": ["Charges from +4 to −2 were calculated, in a supercell of 76 atoms whose images lie 9.6 Å apart. There, at one mean-value k-point, away from Γ, VASP relaxed 24 defect structures with PBEsol, and then, with r²SCAN, the best at each charge that the defect held. A relaxation stops, often at its first step in the second functional, once it is predicted to gain under 4 meV more in the first or 8 meV in the second, and that gain is counted. One that runs out of steps may have up to 50 meV left. The size correction (after Kumagai and Oba) uses a static permittivity of 18 to 27 by axis. Of two sites it is on the one that is lowest at a charge of −2, by 3.32 eV in PBEsol. Its other charges were started only there, and on another site its levels may differ.", "The defect's levels aren't settled, since r²SCAN puts Lu's 4f levels so high that they make much of the valence-band top, and would take a hole that belongs elsewhere.", "What follows is what came out all the same, and none of it is settled. As the Fermi level rises through the gap, the defect's charge goes from +4 to +2, then +1, then −2. (+4/+2) lies 2.22 eV above the valence-band top and 2.09 eV below the conduction-band bottom. It takes more than one electron at once (negative U), and there the charge +3 lies 0.37 eV higher. (+2/+1) lies 2.50 eV above the valence-band top and 1.82 eV below the conduction-band bottom. (+1/−2) lies 2.63 eV above the valence-band top and 1.69 eV below the conduction-band bottom. It takes more than one electron at once (negative U), and there the charge 0 lies 0.52 eV higher and −1 lies 0.43 eV higher.", "At a charge of −2, it has 1 W at 1.79 Å and 2 Lu at 2.31 to 2.40 Å, where O had 1 W at 1.93 Å and 2 Lu at 2.31 to 2.35 Å. At a charge of +1, with one unpaired electron and 57% of the atoms' spin on one C and one W, it has 1 O at 1.32 Å, 1 W at 1.94 Å and 1 Lu at 2.40 Å, where O had 1 W at 1.93 Å and 2 Lu at 2.31 to 2.35 Å (of which 1 Lu is now 3.29 Å away), and lies 0.9 Å off the site, and one O atom has moved 1.1 Å towards the defect's site. At a charge of +2, it has 1 O at 1.26 Å, 1 W at 2.07 Å and 1 Lu at 2.39 Å, where O had 1 W at 1.93 Å and 2 Lu at 2.31 to 2.35 Å (of which 1 Lu is now 3.24 Å away), and lies 0.9 Å off the site, and one O atom has moved 1.3 Å towards the defect's site. At a charge of +4, it has 2 O at 1.31 Å, where O had 1 W at 1.93 Å and 2 Lu at 2.31 to 2.35 Å (of which 2 Lu are now 2.54 to 3.32 Å away and 1 W is now 2.23 Å away), and lies 0.9 Å off the site, and one O atom has moved 1.9 Å towards the defect's site.", "At a charge of 0 it can rearrange, but the best such structure that was found misses being stable by 0.52 eV where it comes nearest: it has 1 O at 1.48 Å, 1 W at 1.88 Å and 1 Lu at 2.41 Å, where O had 1 W at 1.93 Å and 2 Lu at 2.31 to 2.35 Å (of which 1 Lu is now 2.69 Å away), and lies 0.9 Å off the site.", "Formation energy, not settled: 3.34 eV with the Fermi level in mid-gap (−5.29 eV at the valence-band top and 0.92 eV at the conduction-band bottom), under the conditions of growth that favour the defect most, with chemical potentials, counted from the elements at 0 K, of 0.00 eV for C and −3.36 eV for O, in equilibrium with elemental C, solid Lu₂O₃ from the Materials Project and solid WC from the Materials Project. Where the energy is below zero, the defect would form until it had moved the Fermi level.", "At a charge of −2 the defect can capture a hole from the valence-band top, which frees 2.20 eV. Its luminescence isn't settled, since its levels aren't, so these numbers are only for information. The atoms then move, by 2.5 amu^½ Å in mass-weighted distance, and give 0.83 eV to phonons, so the emission peaks at 1.38 eV. Of that relaxation, 0.32 eV is the correction for the cell's size, mostly for the ions' polarisation beyond it. The motion and its forces are only those within the cell. By the forces that set off that motion, the phonons' mean energy is 54 meV, and so the Huang–Rhys factor is 15. That makes the band 0.50 eV wide at half its height in the cold, and 0.56 eV at 300 K. The two states' parabolas cross 0.58 eV up, which is the classical barrier to capture without light. Any error in HSE06's gap passes into these energies. This capture is at the level (−1/−2), 2.20 eV above the valence-band top and 2.11 eV below the conduction-band bottom. That isn't among the levels above, since the state at a charge of −1 misses being stable by 0.43 eV where it comes nearest. In that state, with one unpaired electron and 45% of the atoms' spin on one C, it has 1 W at 1.88 Å and 2 Lu at 2.35 to 2.49 Å, where O had 1 W at 1.93 Å and 2 Lu at 2.31 to 2.35 Å.", "No charge more positive than +4 was calculated, though it may reach one, so a level may be missing, and the formation energy too high. Only the nearest neighbours are listed, so longer bonds may be left out."]}, "run_times": {"this_property": ["Our DFT code, r²SCAN single point (19 atoms, 54 k-points): 7 s on 4 vCPUs (AMD EPYC 9R45).", "Our DFT code, HSE06 single point with band energies (19 atoms, 3×3×3 k-mesh, bands at 4 k-points): 88 s on 16 vCPUs (AMD EPYC).", "Our DFT code, r²SCAN single point with band energies (19 atoms, 100 k-points, bands at 4 k-points): 15 s on 4 vCPUs (AMD EPYC).", "Our DFT code, r²SCAN DFPT Γ-point phonons, permittivity and Born charges with their ground state (19 atoms, 54 k-points, further k-points of its own for the field's response): 4.3 min on 4 vCPUs (Intel Xeon Platinum 8488C).", "pydefect, finite-size charge corrections, 29 runs: 2 to 3 s each on 4 vCPUs, summing to 67 s.", "Its runs, timed or not, include those on the perfect crystal, and any on an element, but not those behind its hull of competing phases."]}}